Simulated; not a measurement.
{"material": "ErGa₃ on InP(110)", "family": "metallic compounds on III–V and II–VI semiconductors", "design": {"semiconductor": "InP", "face": "(110)", "contact": "ErGa3"}, "name": "ErGa₃ on InP(110)", "semiconductor": "InP", "semiconductor_face": "(110)", "contact": "ErGa3", "contact_structure": "relaxed from COD 1525486", "contact_space_group": "Pm-3m", "spin": "none, so any magnetic order is left out", "terminating_element": null, "segregated_element": null, "method": "Periodic cells of alternating semiconductor and contact, each with two interfaces and its own orientation of the contact, which takes the strain. The learned potential PET-MAD chose each cell's endings and arrangement. Our DFT code then relaxed all but the semiconductor's middle in r²SCAN (PAW, 480 eV). A barrier joins r²SCAN's Fermi level to the bulk's HSE06 band edges through the electrostatic potential in that middle, with spin–orbit coupling in the valence edge. It and the interface energy are means of the cell's two interfaces. The interface energy is against the bulk semiconductor and the strained contact, whose strain energy is the learned potential's, at the chemical potentials given, which are in the middle of any range that is left free, and against the pure element for any added atoms. That with no reservoir has each cell at the potentials that favour it least, of those that the two crystals allow. A relaxation has settled once its forces are under 0.12 eV/Å and the next step promises under 0.03 eV, or once they are under 0.35 eV/Å and two steps have gained under 0.03 eV.", "check_against_measurements": {"summary": "This method failed its comparison with measurements on such contacts. Against 47 published barriers of cleanly laid contacts on III–V crystals, nearly all pure metals and two on an antimony-covered face, it was 0.30 eV off (root mean square), and 0.19 eV too low on average. The difference between two contacts on one crystal was 0.22 eV off, which is worse than the 0.17 eV of predicting none, though the difference between two semiconductors under one metal did beat that. These compounds, the ordered alloys and interface energies are unchecked. So these values are this method's, and aren't known to be a real contact's.", "properties": {}}, "known_limit": "Where our DFT code holds a lanthanide's 4f shell in the core, it uses pslibrary's PAW files with an added f projector. That projector was set by agreement with VASP, so a repeat in VASP isn't wholly independent.", "notes": ["the 4f electrons of Er are held in the core, as for a trivalent atom", "every interface is clean and at 0 K; the search lets the outer 3 to 4 Å of each crystal mix, which for a reactive metal can take up most or all of the contact, as that may be only 11 Å thick", "the search is short and can miss the lowest arrangement, and the barriers have no image lowering or band bending", "the k-mesh is shifted to leave out the zone's centre, so states at a band's very edge aren't sampled; a negative barrier means that the Fermi level lies in the band, and its size is rough", "VASP supplied the band edges' small steps from the k-mesh to the true extrema, and the spin–orbit shift", "the learned potential was given Y in place of Er"], "caution": "Some of these results are doubtful; see the notes after them.", "electron_barrier_eV": 0.11, "hole_barrier_eV": 1.23, "hse06_band_gap_eV": 1.34, "interface_energy_J_per_m2": 0.2, "interface_energy_with_no_reservoir_J_per_m2": 0.89, "values_are": "means over the cells", "cells_without_a_result": 0, "barrier_standard_error_eV": 0.08, "barrier_standard_error_is": "from the 0.14 eV by which such a contact's cells usually scatter", "chemical_potentials_against_the_elements_eV": {"In": -0.38, "P": -0.38, "Er": -1.09, "Ga": -0.36}, "cells": [{"contact_face": "(110)", "contact_strains_percent": [-0.7, -0.7], "area_angstrom2": 49.3, "formula": "Er12Ga25In22P24", "electron_barrier_eV": 0.01, "hole_barrier_eV": 1.33, "interface_energy_J_per_m2": 0.07, "rough_electron_barriers_at_the_semiconductors_upper_and_lower_faces_from_the_field_in_its_middle_eV": [0.19, -0.17], "k_mesh": [4, 4, 1], "largest_force_eV_per_angstrom": 0.092, "relaxation_settled": true, "thickest_mixed_layer_angstrom": 0.0, "contact_atoms": 37, "contact_atoms_over_3.6_angstrom_from_the_semiconductors": 26, "structure_from_the_learned_potential": {"lattice_angstrom": [[4.174, 5.904, 0.0], [-4.174, 5.904, 0.0], [-2.296, 1.164, 38.547]], "species": ["Ga", "Ga", "Er", "Er", "Ga", "Ga", "Ga", "Ga", "Er", "Er", "Ga", "Ga", "Er", "P", "P", "In", "In", "In", "In", "P", "P", "P", "P", "In", "In", "In", "In", "P", "P", "In", "In", "P", "P", "In", "In", "P", "P", "In", "In", "P", "P", "In", "In", "P", "P", "In", "In", "P", "P", "P", "P", "In", "In", "In", "In", "P", "P", "P", "P", "Er", "Er", "Er", "Ga", "Ga", "Ga", "Ga", "Ga", "Er", "Ga", "Er", "Ga", "Ga", "Ga", "Ga", "Ga", "Er", "Er", "Ga", "Ga", "Ga", "Ga", "Ga", "Ga"], "cartesian_positions_angstrom": [[0.019, 7.653, -16.946], [0.014, 1.745, -16.96], [-0.056, 10.597, -16.883], [0.091, 4.7, -16.876], [-2.073, 8.828, -15.637], [-2.069, 3.144, -15.603], [2.108, 6.41, -15.593], [-2.073, 6.235, -15.486], [0.074, 7.684, -13.878], [-0.042, 1.781, -13.879], [0.782, 10.584, -13.823], [-0.762, 4.681, -13.824], [2.101, 4.612, -13.218], [-2.073, 7.853, -11.717], [2.098, 7.219, -11.685], [-3.878, 5.877, -11.38], [-0.272, 5.874, -11.38], [2.096, 8.664, -9.495], [2.097, 3.091, -9.417], [-0.095, 4.415, -9.341], [0.116, 10.321, -9.34], [-2.081, 7.449, -7.367], [2.092, 7.339, -7.321], [-0.032, 5.926, -7.26], [-4.134, 5.927, -7.259], [-2.087, 8.855, -5.218], [-2.087, 2.952, -5.218], [0.0, 10.331, -5.218], [0.0, 4.428, -5.218], [-4.174, 5.904, -3.131], [0.0, 5.904, -3.131], [-2.087, 7.38, -3.131], [2.087, 7.38, -3.131], [-2.087, 8.855, -1.044], [-2.087, 2.952, -1.044], [0.0, 10.331, -1.044], [0.0, 4.428, -1.044], [-4.174, 5.904, 1.044], [0.0, 5.904, 1.044], [-2.087, 7.38, 1.044], [2.087, 7.38, 1.044], [-2.087, 8.855, 3.131], [-2.087, 2.952, 3.131], [0.0, 10.331, 3.131], [0.0, 4.428, 3.131], [-4.174, 5.904, 5.218], [0.0, 5.904, 5.218], [-2.087, 7.38, 5.218], [2.087, 7.38, 5.218], [0.009, 10.31, 7.257], [-0.022, 4.385, 7.286], [-2.084, 8.855, 7.323], [2.067, 8.806, 7.346], [-0.034, 0.101, 9.204], [0.026, 5.913, 9.295], [2.054, 7.404, 9.484], [-2.08, 7.511, 9.57], [0.083, 10.289, 11.193], [-0.237, 4.187, 11.298], [-2.058, 6.014, 11.838], [1.93, 8.355, 12.145], [2.062, 3.313, 12.388], [3.416, 5.796, 12.91], [-0.298, 4.487, 13.837], [-0.295, 7.354, 13.983], [0.027, 1.836, 14.131], [-0.104, 9.896, 14.552], [1.91, 5.819, 15.46], [2.049, 8.77, 15.376], [-2.292, 5.821, 15.607], [1.923, 2.87, 15.57], [-0.196, 1.514, 16.97], [-0.172, 7.417, 16.87], [-0.214, 10.415, 17.223], [-0.18, 4.449, 17.142], [1.901, 2.868, 18.59], [1.888, 8.771, 18.546], [1.921, 5.837, 18.58], [-2.304, 5.831, 18.62], [-0.185, 10.356, 20.104], [-0.198, 4.44, 20.003], [-0.186, 7.409, 20.151], [-0.197, 1.476, 20.239]]}, "structure_relaxed_in_r2scan": {"lattice_angstrom": [[4.174, 5.904, 0.0], [-4.174, 5.904, 0.0], [-2.268, 1.2, 38.357]], "species": ["Ga", "Ga", "Er", "Er", "Ga", "Ga", "Ga", "Ga", "Er", "Er", "Ga", "Ga", "Er", "P", "P", "In", "In", "In", "In", "P", "P", "P", "P", "In", "In", "In", "In", "P", "P", "In", "In", "P", "P", "In", "In", "P", "P", "In", "In", "P", "P", "In", "In", "P", "P", "In", "In", "P", "P", "P", "P", "In", "In", "In", "In", "P", "P", "P", "P", "Er", "Er", "Er", "Ga", "Ga", "Ga", "Ga", "Ga", "Er", "Ga", "Er", "Ga", "Ga", "Ga", "Ga", "Ga", "Er", "Er", "Ga", "Ga", "Ga", "Ga", "Ga", "Ga"], "cartesian_positions_angstrom": [[0.023, 7.608, -16.888], [0.001, 1.696, -16.891], [-0.047, 10.56, -16.852], [0.074, 4.656, -16.868], [-2.08, 8.842, -15.532], [-2.07, 3.09, -15.574], [2.106, 6.278, -15.464], [-2.07, 6.174, -15.429], [0.079, 7.633, -13.891], [-0.052, 1.732, -13.889], [0.729, 10.53, -13.819], [-0.72, 4.613, -13.806], [2.094, 4.525, -13.101], [-2.078, 7.861, -11.735], [2.103, 7.285, -11.718], [-3.914, 5.902, -11.391], [-0.236, 5.914, -11.388], [2.094, 8.685, -9.535], [2.096, 3.084, -9.437], [-0.09, 4.436, -9.349], [0.106, 10.339, -9.344], [-2.083, 7.453, -7.354], [2.091, 7.365, -7.327], [-0.026, 5.929, -7.276], [-4.141, 5.93, -7.275], [-2.087, 8.855, -5.218], [-2.087, 2.952, -5.218], [0.0, 10.331, -5.218], [0.0, 4.428, -5.218], [-4.174, 5.904, -3.131], [0.0, 5.904, -3.131], [-2.087, 7.38, -3.131], [2.087, 7.38, -3.131], [-2.087, 8.855, -1.044], [-2.087, 2.952, -1.044], [0.0, 10.331, -1.044], [0.0, 4.428, -1.044], [-4.174, 5.904, 1.044], [0.0, 5.904, 1.044], [-2.087, 7.38, 1.044], [2.087, 7.38, 1.044], [-2.087, 8.855, 3.131], [-2.087, 2.952, 3.131], [0.0, 10.331, 3.131], [0.0, 4.428, 3.131], [-4.174, 5.904, 5.218], [0.0, 5.904, 5.218], [-2.087, 7.38, 5.218], [2.087, 7.38, 5.218], [0.007, 10.311, 7.248], [-0.026, 4.402, 7.299], [-2.091, 8.849, 7.374], [2.07, 8.803, 7.38], [-0.036, 0.11, 9.209], [0.01, 5.93, 9.339], [2.049, 7.424, 9.532], [-2.092, 7.514, 9.631], [0.061, 10.283, 11.163], [-0.241, 4.203, 11.314], [-2.09, 5.981, 11.884], [1.922, 8.429, 12.164], [2.037, 3.267, 12.338], [3.249, 5.834, 12.761], [-0.27, 4.42, 13.854], [-0.262, 7.391, 13.917], [0.048, 1.789, 14.026], [-0.078, 9.976, 14.386], [1.911, 5.834, 15.401], [2.036, 8.765, 15.335], [-2.261, 5.84, 15.526], [1.978, 2.89, 15.49], [-0.183, 1.477, 16.931], [-0.174, 7.373, 16.89], [-0.19, 10.399, 17.088], [-0.158, 4.414, 17.008], [1.912, 2.898, 18.486], [1.905, 8.79, 18.456], [1.92, 5.852, 18.488], [-2.234, 5.851, 18.485], [-0.169, 10.315, 19.979], [-0.18, 4.343, 19.956], [-0.17, 7.396, 20.007], [-0.182, 1.431, 20.023]]}}, {"contact_face": "(110)", "contact_strains_percent": [-0.7, -0.7], "area_angstrom2": 73.9, "formula": "Er17Ga37In34P36", "electron_barrier_eV": 0.09, "hole_barrier_eV": 1.25, "interface_energy_J_per_m2": 0.26, "rough_electron_barriers_at_the_semiconductors_upper_and_lower_faces_from_the_field_in_its_middle_eV": [0.16, 0.02], "k_mesh": [4, 4, 1], "largest_force_eV_per_angstrom": 0.102, "relaxation_settled": true, "thickest_mixed_layer_angstrom": 2.0, "contact_atoms": 54, "contact_atoms_over_3.6_angstrom_from_the_semiconductors": 35, "structure_from_the_learned_potential": {"lattice_angstrom": [[4.174, 5.904, 0.0], [-8.349, 5.904, 0.0], [1.278, -3.661, 38.502]], "species": ["Ga", "Ga", "Ga", "Er", "Er", "Er", "Ga", "Ga", "Ga", "Ga", "Ga", "Ga", "Ga", "Er", "Er", "Ga", "Er", "Ga", "Er", "P", "P", "P", "In", "P", "In", "In", "In", "In", "P", "P", "In", "P", "P", "P", "P", "In", "In", "In", "In", "In", "In", "P", "P", "P", "In", "In", "In", "P", "P", "P", "In", "In", "In", "P", "P", "P", "In", "In", "In", "P", "P", "P", "In", "In", "In", "P", "P", "P", "In", "In", "In", "P", "P", "P", "P", "In", "P", "P", "In", "In", "In", "P", "In", "P", "In", "P", "Ga", "P", "Er", "P", "Er", "Er", "Er", "Ga", "In", "Ga", "Ga", "Ga", "Ga", "Ga", "Er", "Er", "Er", "Ga", "Ga", "Ga", "Ga", "Ga", "Ga", "Ga", "Ga", "Ga", "Ga", "Ga", "Ga", "Er", "Er", "Er", "Ga", "Ga", "Ga", "Ga", "Ga", "Ga"], "cartesian_positions_angstrom": [[1.052, 3.331, -17.101], [-5.887, 5.286, -17.109], [-0.349, 7.329, -17.085], [-1.749, 2.383, -17.179], [-4.5, 10.173, -17.058], [-3.094, 6.325, -16.979], [-5.454, 7.636, -15.814], [-0.835, 4.839, -15.797], [0.331, 0.963, -15.645], [1.647, 5.799, -15.708], [-2.208, 8.877, -15.697], [-3.874, 3.73, -15.614], [3.584, 4.981, -14.175], [1.157, 3.28, -14.05], [-5.974, 5.397, -14.042], [-1.782, 2.323, -14.07], [-0.416, 7.226, -14.005], [-3.046, 5.489, -13.991], [-3.858, 8.291, -13.352], [-1.051, 4.54, -13.153], [-6.226, 7.517, -11.782], [1.991, 7.333, -11.707], [-4.174, 11.753, -11.674], [-1.985, 7.584, -11.441], [-4.027, 5.841, -11.414], [-0.072, 5.866, -11.117], [-2.128, 2.881, -9.519], [-6.189, 8.783, -9.487], [-4.19, 10.408, -9.463], [-4.127, 4.472, -9.326], [-2.084, 8.987, -9.333], [0.011, 4.275, -9.241], [2.074, 7.387, -7.358], [-6.25, 7.378, -7.347], [-2.063, 7.418, -7.323], [4.16, 5.915, -7.301], [-4.144, 5.954, -7.241], [0.004, 5.913, -7.25], [-2.087, 8.855, -5.218], [-6.262, 8.855, -5.218], [-2.087, 2.952, -5.218], [-4.174, 4.428, -5.218], [-4.174, 10.331, -5.218], [0.0, 4.428, -5.218], [-4.174, 5.904, -3.131], [-4.174, 11.807, -3.131], [0.0, 5.904, -3.131], [-2.087, 7.38, -3.131], [-6.262, 7.38, -3.131], [2.087, 7.38, -3.131], [-2.087, 8.855, -1.044], [-6.262, 8.855, -1.044], [-2.087, 2.952, -1.044], [-4.174, 4.428, -1.044], [-4.174, 10.331, -1.044], [0.0, 4.428, -1.044], [-4.174, 5.904, 1.044], [-8.349, 5.904, 1.044], [0.0, 5.904, 1.044], [-2.087, 7.38, 1.044], [-6.262, 7.38, 1.044], [2.087, 7.38, 1.044], [-2.087, 8.855, 3.131], [-6.262, 8.855, 3.131], [-2.087, 2.952, 3.131], [-4.174, 4.428, 3.131], [-4.174, 10.331, 3.131], [0.0, 4.428, 3.131], [-4.174, 5.904, 5.218], [-8.349, 5.904, 5.218], [0.0, 5.904, 5.218], [-2.087, 7.38, 5.218], [-6.262, 7.38, 5.218], [2.087, 7.38, 5.218], [-4.225, 4.385, 7.211], [-2.096, 2.988, 7.231], [0.012, 4.416, 7.317], [-4.176, 10.308, 7.346], [-2.108, 8.778, 7.372], [-6.271, 8.8, 7.387], [-4.106, 5.86, 9.195], [1.893, 7.432, 9.282], [-0.127, 0.129, 9.31], [-2.02, 7.395, 9.553], [-0.077, 5.496, 9.653], [-6.244, 7.444, 9.752], [-1.644, 3.054, 10.984], [-3.847, 4.403, 11.269], [-3.882, 8.117, 11.533], [-4.77, 10.691, 11.526], [-0.244, 7.718, 12.008], [1.053, 3.605, 12.136], [-6.314, 5.518, 12.172], [2.774, 6.808, 12.591], [-1.739, 5.146, 12.989], [-2.335, 8.963, 13.872], [-5.438, 7.852, 13.911], [-4.098, 4.133, 14.04], [0.486, 1.318, 14.158], [0.982, 5.89, 14.15], [-4.688, 10.494, 15.124], [-1.893, 2.602, 15.284], [-3.248, 6.587, 15.435], [-6.032, 5.54, 15.258], [-0.515, 7.636, 15.285], [0.885, 3.587, 15.32], [-1.08, 5.062, 16.784], [-2.606, 9.085, 16.831], [0.152, 1.109, 16.891], [-3.855, 4.108, 16.951], [-5.457, 8.043, 16.698], [1.685, 6.076, 16.935], [-3.255, 6.561, 18.43], [-4.63, 10.493, 18.253], [-1.86, 2.629, 18.372], [-6.03, 5.588, 18.365], [0.954, 3.612, 18.407], [-0.501, 7.541, 18.345], [-3.906, 4.081, 19.862], [-5.3, 8.014, 19.9], [1.555, 6.14, 19.983], [-2.49, 9.012, 19.987], [0.095, 1.134, 19.73], [-1.188, 5.067, 19.844]]}, "structure_relaxed_in_r2scan": {"lattice_angstrom": [[4.174, 5.904, 0.0], [-8.349, 5.904, 0.0], [1.259, -3.677, 38.379]], "species": ["Ga", "Ga", "Ga", "Er", "Er", "Er", "Ga", "Ga", "Ga", "Ga", "Ga", "Ga", "Ga", "Er", "Er", "Ga", "Er", "Ga", "Er", "P", "P", "P", "In", "P", "In", "In", "In", "In", "P", "P", "In", "P", "P", "P", "P", "In", "In", "In", "In", "In", "In", "P", "P", "P", "In", "In", "In", "P", "P", "P", "In", "In", "In", "P", "P", "P", "In", "In", "In", "P", "P", "P", "In", "In", "In", "P", "P", "P", "In", "In", "In", "P", "P", "P", "P", "In", "P", "P", "In", "In", "In", "P", "In", "P", "In", "P", "Ga", "P", "Er", "P", "Er", "Er", "Er", "Ga", "In", "Ga", "Ga", "Ga", "Ga", "Ga", "Er", "Er", "Er", "Ga", "Ga", "Ga", "Ga", "Ga", "Ga", "Ga", "Ga", "Ga", "Ga", "Ga", "Ga", "Er", "Er", "Er", "Ga", "Ga", "Ga", "Ga", "Ga", "Ga"], "cartesian_positions_angstrom": [[1.039, 3.346, -17.083], [-5.908, 5.316, -17.056], [-0.333, 7.305, -17.059], [-1.754, 2.382, -17.149], [-4.512, 10.193, -17.047], [-3.107, 6.332, -16.983], [-5.438, 7.659, -15.758], [-0.842, 4.85, -15.817], [0.302, 0.962, -15.563], [1.686, 5.826, -15.683], [-2.259, 8.881, -15.661], [-3.877, 3.734, -15.572], [3.607, 4.87, -14.18], [1.161, 3.323, -14.062], [-5.98, 5.418, -14.043], [-1.753, 2.279, -14.089], [-0.461, 7.216, -14.025], [-3.041, 5.542, -14.025], [-3.869, 8.259, -13.338], [-1.06, 4.523, -13.15], [-6.244, 7.588, -11.826], [2.004, 7.295, -11.722], [-4.139, 11.719, -11.691], [-1.993, 7.588, -11.472], [-4.042, 5.82, -11.436], [-0.078, 5.87, -11.141], [-2.129, 2.857, -9.558], [-6.197, 8.788, -9.512], [-4.192, 10.404, -9.442], [-4.126, 4.462, -9.325], [-2.084, 8.974, -9.361], [-0.002, 4.279, -9.249], [2.072, 7.396, -7.352], [-6.257, 7.386, -7.344], [-2.064, 7.418, -7.317], [4.157, 5.913, -7.314], [-4.147, 5.951, -7.26], [0.004, 5.909, -7.271], [-2.087, 8.855, -5.218], [-6.262, 8.855, -5.218], [-2.087, 2.952, -5.218], [-4.174, 4.428, -5.218], [-4.174, 10.331, -5.218], [0.0, 4.428, -5.218], [-4.174, 5.904, -3.131], [-4.174, 11.807, -3.131], [0.0, 5.904, -3.131], [-2.087, 7.38, -3.131], [-6.262, 7.38, -3.131], [2.087, 7.38, -3.131], [-2.087, 8.855, -1.044], [-6.262, 8.855, -1.044], [-2.087, 2.952, -1.044], [-4.174, 4.428, -1.044], [-4.174, 10.331, -1.044], [0.0, 4.428, -1.044], [-4.174, 5.904, 1.044], [-8.349, 5.904, 1.044], [0.0, 5.904, 1.044], [-2.087, 7.38, 1.044], [-6.262, 7.38, 1.044], [2.087, 7.38, 1.044], [-2.087, 8.855, 3.131], [-6.262, 8.855, 3.131], [-2.087, 2.952, 3.131], [-4.174, 4.428, 3.131], [-4.174, 10.331, 3.131], [0.0, 4.428, 3.131], [-4.174, 5.904, 5.218], [-8.349, 5.904, 5.218], [0.0, 5.904, 5.218], [-2.087, 7.38, 5.218], [-6.262, 7.38, 5.218], [2.087, 7.38, 5.218], [-4.208, 4.387, 7.215], [-2.065, 2.991, 7.253], [0.025, 4.435, 7.309], [-4.168, 10.315, 7.332], [-2.094, 8.775, 7.42], [-6.269, 8.802, 7.418], [-4.095, 5.871, 9.215], [1.921, 7.466, 9.31], [-0.112, 0.132, 9.316], [-2.002, 7.385, 9.595], [0.028, 5.476, 9.683], [-6.229, 7.447, 9.777], [-1.579, 3.068, 11.028], [-3.97, 4.415, 11.31], [-3.859, 8.092, 11.562], [-4.754, 10.657, 11.527], [-0.22, 7.722, 11.99], [1.076, 3.637, 12.157], [-6.36, 5.515, 12.205], [2.785, 6.801, 12.566], [-1.695, 5.181, 12.999], [-2.334, 8.959, 13.877], [-5.452, 7.869, 13.935], [-4.074, 4.121, 13.962], [0.465, 1.331, 14.14], [1.013, 5.913, 14.147], [-4.702, 10.52, 15.159], [-1.89, 2.611, 15.282], [-3.258, 6.575, 15.413], [-6.02, 5.496, 15.246], [-0.526, 7.649, 15.267], [0.885, 3.583, 15.293], [-1.172, 5.053, 16.795], [-2.623, 9.067, 16.819], [0.165, 1.115, 16.876], [-3.917, 4.083, 16.836], [-5.412, 8.047, 16.756], [1.674, 6.096, 16.876], [-3.278, 6.598, 18.345], [-4.647, 10.505, 18.228], [-1.85, 2.597, 18.304], [-6.038, 5.569, 18.305], [0.935, 3.631, 18.344], [-0.483, 7.536, 18.303], [-3.976, 4.073, 19.823], [-5.346, 8.003, 19.814], [1.563, 6.114, 19.881], [-2.53, 8.998, 19.867], [0.134, 1.133, 19.714], [-1.188, 5.071, 19.784]]}}, {"contact_face": "(100)", "contact_strains_percent": [5.3, -0.7], "area_angstrom2": 73.9, "formula": "Er18Ga40In39P42", "electron_barrier_eV": 0.24, "hole_barrier_eV": 1.1, "interface_energy_J_per_m2": 0.29, "k_mesh": [4, 2, 1], "largest_force_eV_per_angstrom": 0.067, "relaxation_settled": true, "thickest_mixed_layer_angstrom": 2.0, "contact_atoms": 58, "contact_atoms_over_3.6_angstrom_from_the_semiconductors": 41, "structure_from_the_learned_potential": {"lattice_angstrom": [[0.0, 5.904, 0.0], [-12.523, 0.0, 0.0], [-2.946, 2.366, 44.385]], "species": ["Ga", "Ga", "Ga", "Ga", "Ga", "Ga", "Ga", "Ga", "Ga", "Ga", "Ga", "Er", "Er", "Er", "Er", "Ga", "P", "P", "P", "Er", "In", "In", "In", "P", "P", "In", "In", "P", "P", "In", "In", "P", "P", "In", "P", "P", "In", "In", "In", "P", "In", "In", "In", "P", "P", "P", "In", "In", "In", "P", "P", "P", "In", "In", "In", "P", "P", "P", "In", "In", "In", "P", "P", "P", "In", "In", "In", "P", "P", "P", "In", "In", "In", "P", "P", "P", "P", "In", "In", "P", "P", "In", "In", "In", "P", "P", "In", "P", "In", "P", "In", "P", "P", "Er", "In", "P", "In", "P", "P", "Er", "Er", "Ga", "Er", "Ga", "Er", "Ga", "Ga", "Ga", "Ga", "Ga", "Ga", "Ga", "Ga", "Ga", "Ga", "Ga", "Ga", "Ga", "Ga", "Er", "Er", "Er", "Er", "Ga", "Ga", "Ga", "Ga", "Ga", "Ga", "Ga", "Ga", "Ga", "Ga", "Ga", "Ga", "Er", "Er", "Er", "Er"], "cartesian_positions_angstrom": [[-10.919, 1.702, -18.241], [-1.568, 1.702, -18.251], [-4.657, 1.869, -18.197], [-7.702, 4.874, -18.186], [-4.8, 4.872, -18.192], [-7.832, 1.874, -18.19], [-1.38, 4.923, -18.065], [-11.104, 4.924, -18.07], [-6.245, 0.633, -16.526], [-3.037, 3.266, -16.556], [-9.453, 3.267, -16.55], [0.017, 3.079, -16.126], [-9.364, 0.33, -15.95], [-3.129, 0.328, -15.959], [-6.243, 3.572, -15.866], [0.016, 0.226, -15.681], [-8.299, 4.697, -13.77], [-4.191, 4.702, -13.77], [0.015, 4.477, -13.755], [-6.244, 0.493, -13.723], [-10.239, 2.945, -13.762], [-2.258, 2.943, -13.766], [0.012, 0.06, -11.609], [-2.102, 1.518, -11.589], [-10.392, 1.516, -11.589], [-8.349, 5.881, -11.373], [-4.146, 5.886, -11.37], [-6.248, 1.532, -11.338], [0.011, 4.474, -9.49], [-2.033, 2.934, -9.438], [-10.471, 2.933, -9.438], [-4.125, 4.387, -9.344], [-8.377, 4.387, -9.344], [-6.252, 2.983, -9.278], [-2.057, 1.484, -7.329], [-10.453, 1.484, -7.329], [0.006, 5.881, -7.323], [-8.37, 5.915, -7.286], [-4.143, 5.915, -7.286], [-6.256, 1.447, -7.263], [-10.436, 2.952, -5.218], [-6.262, 2.952, -5.218], [-2.087, 2.952, -5.218], [0.0, 4.428, -5.218], [-8.349, 4.428, -5.218], [-4.174, 4.428, -5.218], [-8.349, 0.0, -3.131], [-4.174, 0.0, -3.131], [0.0, 0.0, -3.131], [-10.436, 1.476, -3.131], [-6.262, 1.476, -3.131], [-2.087, 1.476, -3.131], [-6.262, 2.952, -1.044], [-2.087, 2.952, -1.044], [-10.436, 2.952, -1.044], [-8.349, 4.428, -1.044], [-4.174, 4.428, -1.044], [0.0, 4.428, -1.044], [-4.174, 0.0, 1.044], [0.0, 0.0, 1.044], [-8.349, 0.0, 1.044], [-6.262, 1.476, 1.044], [-2.087, 1.476, 1.044], [-10.436, 1.476, 1.044], [-2.087, 2.952, 3.131], [-10.436, 2.952, 3.131], [-6.262, 2.952, 3.131], [-4.174, 4.428, 3.131], [0.0, 4.428, 3.131], [-8.349, 4.428, 3.131], [0.0, 0.0, 5.218], [-8.349, 0.0, 5.218], [-4.174, 0.0, 5.218], [-2.087, 1.476, 5.218], [-10.436, 1.476, 5.218], [-6.262, 1.476, 5.218], [-8.325, 4.319, 7.199], [-2.125, 3.005, 7.275], [-10.459, 2.948, 7.281], [-0.004, 4.44, 7.301], [-4.221, 4.448, 7.36], [-6.238, 2.843, 7.41], [-8.249, 5.747, 9.221], [-0.01, 0.118, 9.308], [-2.116, 1.539, 9.352], [-10.346, 1.445, 9.351], [-4.222, 0.047, 9.46], [-6.319, 1.497, 9.63], [-10.451, 3.125, 11.284], [-0.008, 4.485, 11.346], [-2.121, 2.987, 11.441], [-8.34, 4.537, 11.498], [-3.805, 4.838, 11.714], [-7.806, 1.323, 12.139], [-5.941, 3.728, 12.474], [-10.316, 1.629, 13.462], [-12.323, 5.769, 13.502], [-1.783, 1.651, 13.596], [-6.44, 0.015, 14.14], [-3.666, 5.654, 14.456], [-9.099, 5.646, 15.297], [-3.088, 2.744, 15.334], [-12.302, 2.696, 15.327], [-9.141, 2.734, 15.365], [-6.146, 2.678, 15.454], [-12.329, 5.579, 16.176], [-6.17, 5.675, 16.466], [-1.679, 4.067, 17.319], [-4.183, 1.306, 17.382], [-1.54, 1.286, 17.439], [-10.572, 4.022, 17.505], [-10.623, 1.326, 17.511], [-7.91, 1.397, 17.588], [-4.383, 4.142, 17.566], [-7.78, 4.059, 17.708], [-6.084, 5.525, 19.614], [-2.899, 2.663, 20.211], [-12.312, 5.661, 19.459], [-9.188, 2.678, 20.205], [-5.998, 2.57, 19.678], [-2.905, 5.622, 19.7], [-12.355, 2.707, 19.648], [-9.232, 5.63, 19.753], [-4.622, 4.245, 21.869], [-1.228, 1.07, 21.864], [-10.951, 4.282, 21.882], [-7.486, 1.075, 21.872], [-7.458, 4.241, 21.878], [-4.595, 1.043, 21.89], [-1.224, 4.276, 21.869], [-10.92, 1.102, 21.854], [-6.024, 5.595, 24.278], [-2.915, 2.674, 23.554], [-12.352, 5.619, 24.308], [-9.199, 2.682, 23.601], [-6.061, 2.616, 24.038], [-2.923, 5.631, 24.09], [-12.316, 2.641, 24.041], [-9.198, 5.649, 24.014]]}, "structure_relaxed_in_r2scan": {"lattice_angstrom": [[0.0, 5.904, 0.0], [-12.523, 0.0, 0.0], [-2.938, 2.308, 44.07]], "species": ["Ga", "Ga", "Ga", "Ga", "Ga", "Ga", "Ga", "Ga", "Ga", "Ga", "Ga", "Er", "Er", "Er", "Er", "Ga", "P", "P", "P", "Er", "In", "In", "In", "P", "P", "In", "In", "P", "P", "In", "In", "P", "P", "In", "P", "P", "In", "In", "In", "P", "In", "In", "In", "P", "P", "P", "In", "In", "In", "P", "P", "P", "In", "In", "In", "P", "P", "P", "In", "In", "In", "P", "P", "P", "In", "In", "In", "P", "P", "P", "In", "In", "In", "P", "P", "P", "P", "In", "In", "P", "P", "In", "In", "In", "P", "P", "In", "P", "In", "P", "In", "P", "P", "Er", "In", "P", "In", "P", "P", "Er", "Er", "Ga", "Er", "Ga", "Er", "Ga", "Ga", "Ga", "Ga", "Ga", "Ga", "Ga", "Ga", "Ga", "Ga", "Ga", "Ga", "Ga", "Ga", "Er", "Er", "Er", "Er", "Ga", "Ga", "Ga", "Ga", "Ga", "Ga", "Ga", "Ga", "Ga", "Ga", "Ga", "Ga", "Er", "Er", "Er", "Er"], "cartesian_positions_angstrom": [[-11.049, 1.652, -18.177], [-1.46, 1.633, -18.19], [-4.754, 1.81, -18.214], [-7.674, 4.965, -18.136], [-4.794, 4.945, -18.13], [-7.733, 1.836, -18.193], [-1.382, 4.929, -17.977], [-11.13, 4.943, -17.978], [-6.24, 0.697, -16.429], [-3.048, 3.299, -16.626], [-9.445, 3.318, -16.627], [0.012, 3.048, -16.091], [-9.307, 0.401, -15.979], [-3.19, 0.394, -15.963], [-6.249, 3.626, -15.867], [-0.005, 0.253, -15.465], [-8.336, 4.697, -13.821], [-4.171, 4.691, -13.803], [0.008, 4.38, -13.715], [-6.25, 0.404, -13.705], [-10.223, 2.842, -13.796], [-2.284, 2.844, -13.797], [0.008, 0.03, -11.618], [-2.09, 1.515, -11.558], [-10.417, 1.514, -11.558], [-8.379, 5.883, -11.419], [-4.128, 5.885, -11.413], [-6.255, 1.544, -11.408], [0.006, 4.47, -9.477], [-2.039, 2.935, -9.432], [-10.473, 2.934, -9.432], [-4.137, 4.394, -9.368], [-8.376, 4.394, -9.371], [-6.256, 2.972, -9.329], [-2.066, 1.484, -7.32], [-10.451, 1.483, -7.32], [0.003, 5.886, -7.329], [-8.366, 5.909, -7.306], [-4.151, 5.91, -7.305], [-6.259, 1.458, -7.283], [-10.436, 2.952, -5.218], [-6.262, 2.952, -5.218], [-2.087, 2.952, -5.218], [0.0, 4.428, -5.218], [-8.349, 4.428, -5.218], [-4.174, 4.428, -5.218], [-8.349, 0.0, -3.131], [-4.174, 0.0, -3.131], [0.0, 0.0, -3.131], [-10.436, 1.476, -3.131], [-6.262, 1.476, -3.131], [-2.087, 1.476, -3.131], [-6.262, 2.952, -1.044], [-2.087, 2.952, -1.044], [-10.436, 2.952, -1.044], [-8.349, 4.428, -1.044], [-4.174, 4.428, -1.044], [0.0, 4.428, -1.044], [-4.174, 0.0, 1.044], [0.0, 0.0, 1.044], [-8.349, 0.0, 1.044], [-6.262, 1.476, 1.044], [-2.087, 1.476, 1.044], [-10.436, 1.476, 1.044], [-2.087, 2.952, 3.131], [-10.436, 2.952, 3.131], [-6.262, 2.952, 3.131], [-4.174, 4.428, 3.131], [0.0, 4.428, 3.131], [-8.349, 4.428, 3.131], [0.0, 0.0, 5.218], [-8.349, 0.0, 5.218], [-4.174, 0.0, 5.218], [-2.087, 1.476, 5.218], [-10.436, 1.476, 5.218], [-6.262, 1.476, 5.218], [-8.324, 4.332, 7.209], [-2.119, 3.003, 7.298], [-10.457, 2.944, 7.31], [-0.001, 4.45, 7.309], [-4.216, 4.461, 7.376], [-6.233, 2.85, 7.429], [-8.254, 5.762, 9.244], [0.001, 0.111, 9.34], [-2.116, 1.534, 9.378], [-10.344, 1.453, 9.389], [-4.227, 0.046, 9.509], [-6.323, 1.525, 9.664], [-10.426, 3.108, 11.356], [0.003, 4.466, 11.367], [-2.121, 2.983, 11.48], [-8.314, 4.528, 11.499], [-3.851, 4.808, 11.762], [-7.832, 1.25, 12.174], [-5.986, 3.678, 12.497], [-10.305, 1.579, 13.537], [-12.346, 5.717, 13.542], [-1.792, 1.64, 13.638], [-6.487, 0.017, 14.184], [-3.751, 5.735, 14.43], [-9.062, 5.71, 15.419], [-3.103, 2.851, 15.301], [-12.286, 2.683, 15.314], [-9.14, 2.843, 15.356], [-6.193, 2.738, 15.482], [-12.423, 5.538, 16.209], [-6.128, 5.756, 16.526], [-1.647, 3.974, 17.367], [-4.144, 1.364, 17.338], [-1.493, 1.3, 17.442], [-10.601, 4.02, 17.529], [-10.69, 1.314, 17.532], [-7.94, 1.479, 17.585], [-4.346, 4.116, 17.492], [-7.735, 4.094, 17.711], [-6.075, 5.515, 19.54], [-2.886, 2.626, 20.069], [-12.316, 5.623, 19.251], [-9.145, 2.682, 20.049], [-5.933, 2.551, 19.624], [-2.856, 5.592, 19.597], [-12.312, 2.692, 19.688], [-9.254, 5.644, 19.671], [-4.549, 4.204, 21.72], [-1.273, 1.068, 21.748], [-10.841, 4.258, 21.805], [-7.548, 1.118, 21.73], [-7.507, 4.208, 21.742], [-4.535, 1.034, 21.733], [-1.251, 4.248, 21.759], [-10.795, 1.137, 21.781], [-6.015, 5.58, 24.272], [-2.91, 2.655, 23.445], [-12.346, 5.616, 24.306], [-9.209, 2.717, 23.587], [-6.015, 2.59, 23.794], [-2.931, 5.603, 23.904], [-12.343, 2.63, 23.824], [-9.154, 5.69, 23.85]]}}], "notes_on_the_results": {"notes": ["in cells 1 and 3 the two interfaces together are rich in the semiconductor's anions, as the search could choose among a face's endings and add atoms; a real contact with fewer to draw on could have another barrier", "at electron barriers under 0.09 eV the Fermi level is inside r²SCAN's own conduction band, whose electrons may hold the barrier up", "in 2 of its 3 cells the two crystals have mixed, so the interface isn't abrupt: the barrier there is that of the mixed layer found, and not of the contact's own crystal and face, and the interface energy includes the heat of that reaction, as far as this thin cell and short search let it go", "the search could add or remove atoms at the chemical potentials given, as if from a reservoir, and the interface energy includes what that gained; had the two crystals been their only source, with pure elements left over, the same cells would give 0.89 J/m², or less if those elements reacted in turn"]}, "run_times": ["structure search with the learned potential PET-MAD, 3 runs (83 to 139 atoms): 410 to 699 s each on 16 vCPUs (AMD EPYC).", "r²SCAN relaxation in our DFT code, 3 runs (83 to 139 atoms): 123 to 210 s each on 16 vCPUs (AMD EPYC).", "r²SCAN single point in our DFT code (83 atoms): 239 s on 16 vCPUs (AMD EPYC).", "r²SCAN single point in our DFT code, 2 runs (124 to 139 atoms): 131 to 194 s each on 16 vCPUs (AMD EPYC)."]}